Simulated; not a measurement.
{"formula": "InAs", "space_group": "F-43m", "property": "point defect", "of": {"defect": "Sb on As's site"}, "method": {"name": "HSE06 supercell at one k-point, with the atoms relaxed from where r²SCAN+rVV10 left them after a search in PBEsol, and corrected for its size, with r²SCAN+rVV10's changes of energy in a larger supercell of 128 atoms", "program": "VASP 6.6.1, with our DFT code for the band gap and the permittivities, and pydefect 0.10.1 for the correction", "known_error": "This sort of defect wasn't checked systematically, but donors' levels deeper than 0.1 eV were 0.3 eV from measured ones on average, and anion vacancies' 0.5 eV; those tests had no larger supercell and no relaxation in the hybrid. This method failed a later check on impurities in Ge, which was that check's only host with a gap under 1 eV. It missed 9 of 19 measured levels, and we allowed at most a fifth. With each missed one put at a band edge, it was off by 31% of the gap on average, and a guess of mid-gap by 24%. That leaves out 11 more, which it hadn't settled or hadn't been run for."}, "notes": ["Charges from +2 to −2 were calculated, in a supercell of 54 atoms whose images lie 12.9 Å apart. There, at one mean-value k-point, away from Γ, VASP relaxed 14 defect structures with PBEsol, and then, with r²SCAN+rVV10, the best at each charge that the defect held. A relaxation stops, often at its first step in the second functional, once it is predicted to gain under 4 meV more in the first or 8 meV in the second, and that gain is counted. One that runs out of steps may have up to 50 meV left. The size correction (after Kumagai and Oba) uses a static permittivity of 14.9, from our DFT code's perturbation theory with r²SCAN. That functional gives this crystal a direct gap of only 0.15 eV, so the permittivity is a rough one, from a coarse k-mesh that avoids the points of high symmetry.", "An electron that might trap itself beside it wasn't sought. Only the nearest neighbours are listed, so longer bonds may be left out."], "caution": "The crystal's structure or ground state is in some doubt; see the notes after the results.", "values": {"host_band_gap_eV": 0.43, "stable_charges": [0], "transition_levels": []}, "structure": {"cell": {"a": 6.082}, "sites": [["In", "4a", 0, 0, 0], ["As", "4c", 0.25, 0.25, 0.25]], "relaxed_in": "r²SCAN+rVV10", "starting_structure": "a measured one from the Crystallography Open Database"}, "ground_state": {"method": "r²SCAN+rVV10", "program": "our DFT code", "energy_above_hull_meV_per_atom": 0, "magnetic_order": "none"}, "notes_on_the_results": {"notes": ["VASP then relaxed the perfect cell and one of the defect's structures in HSE06, on the same lattice but without dispersion forces. The perfect cell's atoms hardly moved. The valence-band top is the perfect cell's highest level, moved by r²SCAN's step from its k-point to the true top, and the gap of 0.4 eV is HSE06's by our DFT code.", "With r²SCAN+rVV10, VASP also relaxed the states that are stable or nearly so in a larger supercell, of 128 atoms whose images lie 17.2 Å apart, and corrected them likewise. That changed their energies by −0.03 eV at 0. HSE06 wasn't run in that cell, and its energies at those charges are given the same changes.", "The defect is neutral at every Fermi level, with no level found in the gap. No positive state was found to be stable in the gap. No negative state was found to be stable in the gap.", "Counting from the valence-band top, the study from r²SCAN+rVV10's energies, in the same gap, has no level in the gap.", "At a charge of 0, it has 4 In at 2.75 Å, where As had 4 In at 2.63 Å.", "The defect's own relaxation in HSE06 gained 0.00 eV at 0.", "The functionals r²SCAN+rVV10, HSE06 and DD-RSH-CAM agree that this defect stays neutral, with no donor or acceptor level. These results aren't independent: each hybrid starts from r²SCAN+rVV10's structures and spins and tries no other charge, and r²SCAN+rVV10 takes HSE06's band edges.", "The remaining notes are on the crystal's structure and ground state.", "In r²SCAN+rVV10, a gap as narrow as this crystal's is often half the real one, or less."]}, "run_times": {"this_property": ["Our DFT code, r²SCAN single point, 2 runs (2 atoms): 2 s (6×6×6 k-mesh) and 6 s (9×9×9 k-mesh) on 4 vCPUs (AMD EPYC 9R45).", "Our DFT code, r²SCAN single point with band energies, 4 runs (2 atoms, 7×7×7 k-mesh): from 3 s (bands at 2 k-points) to 5 s (bands at 4 k-points) on 4 vCPUs, summing to 16 s.", "Our DFT code, HSE06 single point with band energies, 2 runs (2 atoms, 7×7×7 k-mesh): 5 s (bands at 1 k-point) and 17 s (bands at 2 k-points) on 16 vCPUs (AMD EPYC).", "Our DFT code, r²SCAN DFPT permittivity and Born charges with their ground state (2 atoms, 5×5×5 k-mesh): 16 s on 4 vCPUs (Intel Xeon Platinum 8488C).", "Our DFT code, r²SCAN DFPT Γ-point phonons with their ground state (2 atoms, 5×5×5 k-mesh): 31 s on 4 vCPUs (Intel Xeon Platinum 8259CL).", "pydefect, finite-size charge corrections, 11 runs: 2 s each on 4 vCPUs (Intel Xeon), summing to 22 s.", "Its runs, timed or not, include those on the perfect crystal, and the semilocal search for the defect's structures."]}}